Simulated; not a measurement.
{"formula": "CaAu2SnS4", "space_group": "I222", "property": "orbital make-up of the electronic states", "method": {"name": "r²SCAN+rVV10, with Löwdin's projections of the states", "program": "our DFT code", "known_error": "In our tests on 61 crystals, our DFT code and VASP agreed within 0.05 eV on a centre and 1 point on a share nine times in ten, but another choice of orbitals often changes a share by 10 to 60% of itself, and typically moves a centre by 0.1 eV, or by 0.3 for an early metal's d and 0.7 for a metal's p."}, "notes": ["Our DFT code projects the states on free atoms' orbitals, made orthogonal by Löwdin's method, and our own script averages over energy, so counts and shares are approximate.", "A shell's centre is the mean energy of the middle 80% of its filled states, over all its element's atoms, and its marks are the means around their 10% and 90% points. Its count includes its share of the bonds, so a formally empty shell has one too.", "Energies are from the valence-band top, and states are counted down to −12 eV, or −17 for Sn 5s, Sn 5p and S 3p. A shell may have gaps between its marks, so its centre is a mean and needn't be a level. Weight in a distant band can pull a mark far out, and the centre too.", "The shares of the highest filled and the lowest empty state are means over any states that are degenerate with them. Those within 0.3 eV can differ, since a flatter band nearby can outweigh that state.", "The rest of the states lies in shells that aren't named, such as most elements' outer s, or in no orbital, as between the atoms. Most metals' empty p shells aren't projected on, so their neighbours' counts and shares take in part of that weight.", "The empty d shell of Ca is projected on for the shares, and not for the counts.", "The d shell of Ca is wide enough to take in part of the neighbours' states, so its weight in the filled states can be too high.", "These states are calculated without spin–orbit coupling, which would split Au 5d and Sn 5p.", "The remaining notes are on the crystal's structure and ground state.", "The gap in r²SCAN+rVV10 is typically 20 to 30% too narrow, by our tests."], "values": {"filled_shells": {"Au 5d": {"electrons_per_atom": 9.6, "centre_eV": -3.12, "lower_mark_eV": -5.0, "upper_mark_eV": -1.4}, "Sn 5s": {"electrons_per_atom": 1.2, "centre_eV": -8.81, "lower_mark_eV": -14.1, "upper_mark_eV": -4.9}, "Sn 5p": {"electrons_per_atom": 2.0, "centre_eV": null, "lower_mark_eV": null, "upper_mark_eV": -2.2}, "S 3p": {"electrons_per_atom": 4.8, "centre_eV": -3.12, "lower_mark_eV": -5.8, "upper_mark_eV": -1.2}}, "shares_within_0.3_eV_of_the_valence_band_top_percent": {"Au 5d": 34, "S 3p": 32, "Sn 5p": 2, "Ca 3d": 1, "the rest": 32}, "shares_within_0.3_eV_of_the_conduction_band_bottom_percent": {"S 3p": 32, "Sn 5s": 21, "Ca 3d": 10, "Au 5d": 6, "Sn 5p": 1, "the rest": 31}, "shares_of_the_highest_filled_state_percent": {"Au 5d": 33, "S 3p": 29, "Sn 5p": 2, "the rest": 35}, "shares_of_the_lowest_empty_state_percent": {"S 3p": 26, "Sn 5s": 18, "Ca 3d": 13, "Au 5d": 8, "the rest": 36}}, "structure": {"cell": {"a": 6.436, "b": 7.096, "c": 8.528}, "sites": [["Ca", "2a", 0, 0, 0], ["Au", "4h", 0.5, 0.2819, 0], ["Sn", "2d", 0, 0.5, 0], ["S", "8k", 0.2091, 0.2891, 0.8404]], "relaxed_in": "r²SCAN+rVV10", "starting_structure": "a calculated one from the Alexandria database"}, "ground_state": {"method": "r²SCAN+rVV10", "program": "our DFT code", "energy_above_hull_meV_per_atom": 90, "magnetic_order": "none"}, "notes_on_the_results": {"notes": ["Part of Sn 5p lies far down, among the s bands, which pull its lower mark down to −13.2 eV, and can pull its centre too, which comes out at −6.34 eV, so neither is given as a value."]}, "run_times": {"this_property": ["Our DFT code, r²SCAN+rVV10 single point with density of states, 2 runs (8 atoms, 6×6×6 k-mesh, 12×12×12 k-mesh for the density of states): 29 to 37 s each on 16 vCPUs (AMD EPYC).", "Of these, the runs added for the analysis of the shells (methods run: r²SCAN+rVV10) used 9.9 vCPU-minutes.", "Of these, the runs added for the analysis of the band edges (methods run: r²SCAN+rVV10) used 7.7 vCPU-minutes.", "A calculation may also rest on runs that weren't added for it."]}}